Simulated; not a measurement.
{"formula": "ZrRu2", "space_group": "Fd-3m", "property": "magnetic ground state among collinear orders", "method": {"name": "r²SCAN", "program": "dft", "known_error": "On metals with no moment on V to Ni or in an f shell in our tests, it told rightly whether a magnet has a net moment or is an antiferromagnet in 4 of 7, gave moments to 7 of 18 that have no magnetic order, and made weak magnets' moments several times too large. Its competing phases and elements may have used any of our builds. Put on one zero, their energies agreed within 0.13 meV per atom in nine of ten, but about one magnetic run in fifty ended in another state."}, "notes": ["The moments are spins alone, and a site's is that within a sphere whose radius is about 0.4 of its atom's shortest bond."], "caution": "Some of these results are doubtful; see the notes after them.", "values": {"magnetic_order": "antiferromagnetic", "kind_of_order_is_decided_in_this_method": false, "net_moment_μB_per_formula_unit": 0.0, "site_moments_μB": {"Ru": [0.28, -0.28, 0.0]}, "list_of_orders": [{"order": "the ground state's order (spins opposed in half of the Ru–Ru pairs at 4.49 Å)", "energy_meV_per_magnetic_atom": -1.3}, {"order": "parallel spins", "energy_meV_per_magnetic_atom": 0}, {"order": "no moments", "energy_meV_per_magnetic_atom": 3.7}]}, "structure": {"origin_choice": 2, "cell": {"a": 7.326}, "sites": [["Zr", "8a", 0.125, 0.125, 0.125], ["Ru", "16d", 0.5, 0.5, 0.5]], "relaxed_in": "r²SCAN", "starting_structure": "a calculated one from the Open Quantum Materials Database"}, "ground_state": {"method": "r²SCAN", "program": "dft", "energy_above_hull_meV_per_atom": 114}, "notes_on_the_results": {"notes": ["By their coarse meshes of k-points, the list's energies can be several meV off.", "Another structure of this formula, a measured one (COD 1539261) in space group P6_3/mmc, lies 34 meV per atom below the crystal.", "The magnetic order is undecided, since the lowest states are too close to rank with confidence. One of them has a net moment of 0.4 μB per formula unit, and the values are for another. Spins are parallel out to 2.59 Å, and opposed in half of the Ru–Ru pairs at 4.49 Å and in half at 5.18 Å. The spins form alternating (111) layers, 4.2 Å apart. DFT often gives a metal weak moments that the real one lacks, so this one's may not be real.", "This is the lowest state found from seven collinear starts. The list's distances and energies, per magnetic atom, are from rougher runs with fewer k-points, on the structure relaxed from parallel spins. With the two compared states relaxed and with the full k-points, this state lies 0.9 meV per magnetic atom below parallel spins. The atoms that count as magnetic here are 3/4 of the Ru.", "In its magnetic order, a distortion strains the crystal by up to 0.2%, which is averaged out in the structure that is given."]}}